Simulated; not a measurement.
{"formula": "CdZn4O5", "space_group": "I-4m2", "property": "surface energy and band edges", "of": {"face": "(1 0 3)", "terminations": ["Zn, with O at 0.43 Å, Zn at 0.66 Å, O at 1.08 Å and Cd at 1.18 Å beneath it as cut", "O, with Zn at 0.43 Å, O at 0.66 Å and ZnO at 1.07 Å beneath it as cut"]}, "method": {"name": "r²SCAN on a slab", "program": "dft"}, "notes": ["The cut breaks 9.6 Zn–O (1.97 to 1.98 Å) and 2.4 Cd–O (2.18 Å) bonds per nm², for the two new faces together.", "The slab's two sides differ, so its energy and stress are their means, and any pair of numbers is in the order of the terminations.", "The slab is bare and stoichiometric. A learned potential (PET-OMat) chose its cut.", "The remaining notes are on the crystal's structure and ground state.", "The gap of an oxide of Zn, Cd, In or tetravalent Sn in r²SCAN is often half the real one."], "caution": "Some of these results are doubtful; see the notes after them.", "values": {"mean_surface_energy_J_per_m2": null, "ionisation_energy_eV": null, "electron_affinity_eV": null}, "structure": {"cell": {"a": 3.276, "c": 23.46}, "sites": [["Cd", "2a", 0, 0, 0], ["Zn", "4e", 0, 0, 0.2028], ["Zn", "4e", 0, 0, 0.3914], ["O", "2c", 0, 0.5, 0.25], ["O", "4f", 0, 0.5, 0.0615], ["O", "4f", 0, 0.5, 0.6557]], "relaxed_in": "r²SCAN", "starting_structure": "a calculated one, made by putting other elements into a structure from the Materials Project or the Crystallography Open Database and relaxing it with the learned potential PET-OMat", "slab": {"atoms": 60, "thickness_A": 18.1, "surface_cell": {"a": 3.28, "b": 12.82, "gamma": 97.3}}}, "ground_state": {"method": "r²SCAN", "program": "dft", "energy_above_hull_meV_per_atom": 38, "magnetic_order": "none"}, "notes_on_the_results": {"notes": ["As cut, the slab seems to have an electric field inside, from a polar cut or from charge that passes between its sides, and it wasn't relaxed. Another termination of this face needn't have one. Such a field tilts a slab's levels, and makes its energy depend on its thickness. So its figures are unreliable, and none is given as a value."], "on_the_method": {"known_error": "None applies, since it gives no value."}}, "run_times": {"this_property": ["The learned potential PET-OMat, first guess at the structure, which DFT may not use (10 atoms): 8 s on 4 vCPUs (AMD EPYC).", "The learned potential PET-OMat, screening and relaxations of candidate slabs, 4 runs (at most 128 atoms): from 80 s (1 face) to 5.9 min (14 faces) on 16 vCPUs (Intel Xeon), summing to 11 min.", "r²SCAN relaxation in a fixed cell, 4 runs (cell with vacuum): from 42 s (70 atoms, 7 k-points, 4 steps) to 2.8 min (110 atoms, 10 k-points, 5 steps) on 16 vCPUs (AMD EPYC), summing to 6.6 min.", "r²SCAN single point, 17 runs: from 15 s (10 atoms, 378 k-points) to 3.9 min (60 atoms, 85 k-points, cell with vacuum) on 16 vCPUs (AMD EPYC), summing to 28 min.", "r²SCAN single point, 3 runs (10 atoms): from 25 s (294 k-points) to 45 s (324 k-points) on 4 vCPUs (AMD EPYC), summing to 1.8 min.", "r²SCAN single point with band energies, 2 runs (110 atoms, cell with vacuum): 4.3 min (14 k-points, bands at 18 k-points) and 4.4 min (18 k-points, bands at 16 k-points) on 16 vCPUs (AMD EPYC).", "r²SCAN single point with band energies, 2 runs (10 atoms, bands at 1 k-point): 11 s (144 k-points) and 11 s (243 k-points) on 4 vCPUs (AMD EPYC).", "HSE06 single point (10 atoms, 144 k-points): 14 s on 16 vCPUs (AMD EPYC).", "HSE06 single point, 2 runs (70 atoms, cell with vacuum): 70 min (5 k-points) and 1.8 h (4 k-points) on 16 vCPUs (AMD EPYC).", "Together these used 62 vCPU-hours.", "These runs were for 6 cuts of its faces together."]}}